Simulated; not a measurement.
{"material": "A free film of monoclinic (P2₁/c) ZrO2 with (-111) faces, 6 layers of cations thick, at its crystal's own lattice, bare, doped with 1 × (1 Ce for Zr) in the cell", "series": ["A free film of monoclinic (P2₁/c) ZrO2 with (-111) faces, 6 layers of cations thick, at its crystal's own lattice, bare, doped with 1 × (a dopant's neutral group) in the cell. What changes is the dopant.", "A free film of a compound in the phase monoclinic (P2₁/c) with (-111) faces, 6 layers of cations thick, at its crystal's own lattice, bare, doped with 1 × (1 Ce for the host's cation) in the cell. What changes is the compound.", "A free film of ZrO2, 6 layers of cations thick, with 4 in each, at its crystal's own lattice, doped with 1 × (1 Ce for Zr) in the cell. What changes is the phase and its face."], "method": "Plane-wave PAW DFT in VASP 6.6.1, with static nuclei and a 600 eV cutoff, on a neutral periodic film of Zr23CeO48 with 14 Å of vacuum and a dipole correction. It was cut from the crystal's r²SCAN+rVV10 structure (indexed on a cell of 5.130, 5.234 and 5.291 Å at 90.0°, 99.1° and 90.0°), with a face of 6.760 × 7.328 Å at 63.6°. Energies are on a 1×2 k-mesh that is shifted off Γ. Levels are on a 2×2 one with Γ, which can miss a band's edge, and so are HSE06's energies, as differences from r²SCAN+rVV10's. One-shot HSE06 is HSE06's energy and levels on r²SCAN+rVV10's orbitals, without self-consistency. There is no vibrational energy, substrate or electrode. The cell has 24 cation sites, 4 in each layer, so the dopants aren't dilute. At each depth the learned potential PET-MAD, with an electrostatic term of ours, searched their sites and surroundings, from the undoped film's r²SCAN+rVV10 structure. The dopants stay in the named layers of cations, or for an anion beside them, and anything that only balances their charge may lie about a layer further. The middle is only 2 layers under a face's, so it isn't the bulk. It is both central layers, which dopants may share, so the sign of the vacuum's step there can depend on which the search took. r²SCAN+rVV10 relaxed the lowest few, with every atom free and steps from PET-MAD, and the other functionals' values are single points on the lowest that keeps the phase, or failing that the lowest. For the solution energy the undoped film takes up 1 cation of fluorite CeO2 and gives off 1 cation of monoclinic ZrO2. By our own mark, a doped film keeps its phase if the bonds of the half of its cations that lie furthest from the dopants are, as vectors, within 0.16 Å of the undoped film's on average.", "known_errors": ["r²SCAN+rVV10's segregation energies, against 4 estimated from annealed surfaces (Y in ZrO2 and Al2O3, Ca in MgO and Mg in Al2O3): 143% off on average (our mark is 50%), and 3 are too large in size; 4 of 4 have the right sign. This missed our marks. Their trends across dopants, and the solution energies, are unchecked.", "The crystals' ionisation energies in HSE06, one-shot or self-consistent, against 9 from photoemission on oxides and GaN: 7% off on average (our mark is 10%), and 3 are too large in size; the changes between them are 71% off (mark 50%), and 24 of 27 go the right way. This missed our marks.", "A search with twice the effort, from another seed, found a lower form, by over 0.05 eV a cell, in 3 of 35 of the dopants' depths that keep their phase. The largest gain was 1.05 eV a cell, or 70% of their mean solution energy.", "In PBEsol, Quantum ESPRESSO's energies for each area differ from VASP's by 1.1% on average, in 82 of our bare films.", "On average over the 319 of our bare ZrO2 films that had both, one-shot HSE06 differs from self-consistent HSE06 by 0.2% in the energy for each area, +0.05 eV (+0.6%) in the ionisation energy and +0.12 eV (+2.4%) in the gap.", "A dopant's own empty level may be further off. One-shot gaps are wider than self-consistent ones by 10% in TiO2, 32% in CeO2, and within 5% of them in our other compounds that had both.", "A doped film often has several nearly tied forms, and which is lowest can change the vacuum's step by 1 eV, or as much as its whole size."], "thickness_at_the_crystal's_density_nm": 1.9, "segregation_energy_eV_per_Ce": {"about": "The film's energy with the dopants there, over that with them in its middle.", "in the top layer": {"r²SCAN+rVV10": -0.925, "r²SCAN": -0.936, "PBEsol": -0.873, "LDA": -0.892, "one-shot HSE06": -0.919, "methods_agree_on_the_sign": "yes"}, "in the second layer": {"r²SCAN+rVV10": -0.03, "r²SCAN": -0.026, "PBEsol": -0.035, "LDA": -0.04, "one-shot HSE06": -0.018, "methods_agree_on_the_sign": "too close to tell"}}, "about_the_edges": "Against the vacuum beside each face. The film's own edges are its last filled and first empty levels, wherever in the film they lie.", "the_undoped_film's_own_edges_eV": {"r²SCAN+rVV10": {"top": {"ionisation_energy": 6.85, "electron_affinity": 2.96}, "bottom": {"ionisation_energy": 6.85, "electron_affinity": 2.95}, "gap": 3.89}, "one-shot HSE06": {"top": {"ionisation_energy": 7.6, "electron_affinity": 2.52}, "bottom": {"ionisation_energy": 7.59, "electron_affinity": 2.52}, "gap": 5.08}}, "about_the_sites": "Coordinations are Hoppe's effective ones, with their weighted bond lengths, and charges are Bader's.", "with_the_dopants": {"in the top layer": {"search": "PET-MAD relaxed 178 starts, of which 0 left the phase, and r²SCAN+rVV10 relaxed 3. Of PET-MAD's starts, 4 came from the forms that like dopants or hosts take. The others ended +0.08 and +0.08 eV from this one.", "r²SCAN+rVV10_change_in_the_bonds_far_from_them_A": 0.0, "that_change_in_each_layer_from_the_top_A": [0.14, 0.03, 0.01, 0.0, 0.0, 0.01], "solution_energy_eV_per_Ce": {"r²SCAN+rVV10": -0.081, "r²SCAN": -0.094, "PBEsol": -0.111, "LDA": -0.146, "one-shot HSE06": -0.209, "methods_agree_on_the_sign": "yes"}, "change_from_the_undoped_film_in_the_top's_vacuum_over_the_bottom's_eV": {"r²SCAN+rVV10": -0.38, "r²SCAN": -0.38, "PBEsol": -0.36, "LDA": -0.37}, "the_film's_own_edges_eV": {"r²SCAN+rVV10": {"top": {"ionisation_energy": 6.47, "electron_affinity": 4.22}, "bottom": {"ionisation_energy": 6.85, "electron_affinity": 4.6}, "gap": 2.25}, "one-shot HSE06": {"top": {"ionisation_energy": 7.16, "electron_affinity": 2.32}, "bottom": {"ionisation_energy": 7.54, "electron_affinity": 2.69}, "gap": 4.84}}, "r²SCAN+rVV10_sites": [{"what": "Ce", "depth_under_the_top_layer_A": -0.55, "coordination": 5.3, "bond_A": 2.23, "bader_charge_e": 2.37}]}, "in the second layer": {"search": "PET-MAD relaxed 180 starts, of which 0 left the phase, and r²SCAN+rVV10 relaxed 3. Of PET-MAD's starts, 6 came from the forms that like dopants or hosts take. The others ended +0.05 and +0.10 eV from this one.", "r²SCAN+rVV10_change_in_the_bonds_far_from_them_A": 0.01, "that_change_in_each_layer_from_the_top_A": [0.05, 0.11, 0.03, 0.01, 0.01, 0.0], "solution_energy_eV_per_Ce": {"r²SCAN+rVV10": 0.814, "r²SCAN": 0.816, "PBEsol": 0.727, "LDA": 0.706, "one-shot HSE06": 0.693, "methods_agree_on_the_sign": "yes"}, "change_from_the_undoped_film_in_the_top's_vacuum_over_the_bottom's_eV": {"r²SCAN+rVV10": -0.02, "r²SCAN": -0.02, "PBEsol": -0.02, "LDA": -0.02}, "the_film's_own_edges_eV": {"r²SCAN+rVV10": {"top": {"ionisation_energy": 6.83, "electron_affinity": 4.8}, "bottom": {"ionisation_energy": 6.85, "electron_affinity": 4.81}, "gap": 2.03}, "one-shot HSE06": {"top": {"ionisation_energy": 7.58, "electron_affinity": 2.9}, "bottom": {"ionisation_energy": 7.6, "electron_affinity": 2.91}, "gap": 4.69}}, "r²SCAN+rVV10_sites": [{"what": "Ce", "depth_under_the_top_layer_A": 3.11, "coordination": 6.7, "bond_A": 2.249, "bader_charge_e": 2.39}]}, "in the middle": {"search": "PET-MAD relaxed 181 starts, of which 0 left the phase, and r²SCAN+rVV10 relaxed 2. Of PET-MAD's starts, 7 came from the forms that like dopants or hosts take. The others ended +0.02 eV from this one.", "r²SCAN+rVV10_change_in_the_bonds_far_from_them_A": 0.01, "that_change_in_each_layer_from_the_top_A": [0.0, 0.01, 0.04, 0.1, 0.03, 0.01], "solution_energy_eV_per_Ce": {"r²SCAN+rVV10": 0.845, "r²SCAN": 0.843, "PBEsol": 0.762, "LDA": 0.745, "one-shot HSE06": 0.711, "methods_agree_on_the_sign": "yes"}, "change_from_the_undoped_film_in_the_top's_vacuum_over_the_bottom's_eV": {"r²SCAN+rVV10": -0.06, "r²SCAN": -0.06, "PBEsol": -0.05, "LDA": -0.05}, "the_film's_own_edges_eV": {"r²SCAN+rVV10": {"top": {"ionisation_energy": 6.77, "electron_affinity": 4.85}, "bottom": {"ionisation_energy": 6.83, "electron_affinity": 4.91}, "gap": 1.92}, "one-shot HSE06": {"top": {"ionisation_energy": 7.52, "electron_affinity": 2.96}, "bottom": {"ionisation_energy": 7.58, "electron_affinity": 3.01}, "gap": 4.57}}, "r²SCAN+rVV10_sites": [{"what": "Ce", "depth_under_the_top_layer_A": 9.46, "coordination": 6.7, "bond_A": 2.248, "bader_charge_e": 2.39}]}}, "r²SCAN+rVV10_structure_with_the_dopants_in_the_top_layer": {"cell_A": [[6.76, 0.0, 0.0], [3.255, 6.566, 0.0], [0.0, 0.0, 32.4]], "fractional_positions": {"O": "0.4866 0.8689 0.7834; 0.8275 0.0040 0.7690; 0.3854 0.4808 0.7677; 0.0720 0.1844 0.7584; 0.8057 0.5360 0.7441; 0.4871 0.1773 0.7195; 0.0414 0.6987 0.7163; 0.4076 0.8282 0.7053; 0.7895 0.2400 0.6850; 0.1433 0.3558 0.6727; 0.7049 0.8805 0.6653; 0.3872 0.5265 0.6526; 0.1099 0.9035 0.6391; 0.7930 0.5489 0.6251; 0.3500 0.0747 0.6188; 0.7125 0.1957 0.6071; 0.0936 0.5988 0.5865; 0.4498 0.7239 0.5747; 0.0098 0.2465 0.5682; 0.6923 0.8948 0.5548; 0.4149 0.2690 0.5411; 0.0977 0.9166 0.5272; 0.6570 0.4399 0.5212; 0.0125 0.5650 0.5095; 0.3991 0.9649 0.4886; 0.7546 0.0899 0.4768; 0.3142 0.6128 0.4708; 0.9967 0.2607 0.4570; 0.7197 0.6348 0.4433; 0.4022 0.2832 0.4297; 0.9617 0.8056 0.4234; 0.3186 0.9306 0.4117; 0.6993 0.3354 0.3907; 0.0615 0.4548 0.3793; 0.6178 0.9816 0.3730; 0.3035 0.6259 0.3594; 0.0243 0.0040 0.3461; 0.7109 0.6513 0.3319; 0.2657 0.1750 0.3251; 0.6246 0.2865 0.3132; 0.0137 0.7004 0.2936; 0.3664 0.8297 0.2828; 0.9204 0.3540 0.2768; 0.5969 0.9981 0.2522; 0.3287 0.3610 0.2448; 0.0299 0.0278 0.2333; 0.5642 0.5387 0.2301; 0.9428 0.6706 0.2166", "Ce": "0.2173 0.8425 0.7618", "Zr": "0.7186 0.2935 0.7457; 0.1653 0.3931 0.7370; 0.6859 0.8479 0.7349; 0.5078 0.2144 0.6553; 0.0286 0.6681 0.6486; 0.4667 0.7655 0.6439; 0.9911 0.2132 0.6345; 0.8105 0.5840 0.5587; 0.3364 0.0302 0.5503; 0.7715 0.1322 0.5450; 0.2956 0.5802 0.5375; 0.1167 0.9494 0.4604; 0.6404 0.3973 0.4528; 0.0754 0.4990 0.4479; 0.6001 0.9457 0.4395; 0.4196 0.3167 0.3636; 0.9450 0.7656 0.3551; 0.3848 0.8609 0.3491; 0.9027 0.3171 0.3421; 0.2433 0.1331 0.2609; 0.7335 0.6832 0.2606; 0.6842 0.2410 0.2523; 0.1977 0.6844 0.2440"}}, "run_times": ["a crystal's r²SCAN+rVV10 relaxation in VASP, with steps from PET-MAD, 2 runs (12 atoms): 274 to 352 s each on 16 vCPUs (AMD EPYC).", "a search of the faces with the learned potential PET-MAD, 2 runs (72 atoms): 107 to 313 s each on 16 vCPUs (Intel Xeon).", "a film's r²SCAN+rVV10 relaxation in VASP, with steps from PET-MAD, 11 runs (72 atoms): 821 to 2,230 s each on 16 vCPUs (AMD EPYC, Intel Xeon).", "a search of the dopants' sites with the learned potential PET-MAD, 6 runs (72 atoms): 118 to 263 s each on 32 vCPUs (AMD EPYC, Intel Xeon).", "a search of the dopants' sites with the learned potential PET-MAD, 3 runs (72 atoms): 64 to 95 s each on 8 vCPUs (AMD EPYC, Intel Xeon).", "a film's single points in VASP, in r²SCAN+rVV10, r²SCAN, PBEsol and the LDA, with Bader's charges by critic2, 4 runs (72 atoms): 1,437 to 2,690 s each on 16 vCPUs (AMD EPYC, Intel Xeon).", "a film's one-shot HSE06 single point in VASP, after one in r²SCAN+rVV10, 4 runs (72 atoms): 1,086 to 1,733 s each on 32 vCPUs (AMD EPYC, Intel Xeon).", "a crystal's single points in VASP, in r²SCAN+rVV10, r²SCAN, PBEsol and the LDA, with Bader's charges by critic2 (12 atoms): 253 s on 8 vCPUs (AMD EPYC).", "a crystal's one-shot HSE06 single point in VASP, after one in r²SCAN+rVV10, 3 runs (12 atoms): 158 to 276 s each on 8 vCPUs (AMD EPYC).", "a crystal's single points in VASP, in r²SCAN+rVV10, r²SCAN, PBEsol and the LDA, with Bader's charges by critic2, 2 runs (12 atoms): 179 to 230 s each on 16 vCPUs (AMD EPYC)."]}